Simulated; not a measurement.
{"formula": "CsRb2YBr6", "space_group": "P2_1/c", "property": "orbital make-up of the electronic states", "method": {"name": "r²SCAN+rVV10, with Löwdin's projections of the states", "program": "our DFT code", "known_error": "In our tests on 61 crystals, our DFT code and VASP agreed within 0.05 eV on a centre and 1 point on a share nine times in ten, but another choice of orbitals often changes a share by 10 to 60% of itself, and typically moves a centre by 0.1 eV, or by 0.3 for an early metal's d and 0.7 for a metal's p."}, "notes": ["Our DFT code projects the states on free atoms' orbitals, made orthogonal by Löwdin's method, and our own script averages over energy, so counts and shares are approximate.", "A shell's centre is the mean energy of the middle 80% of its filled states, over all its element's atoms, and its marks are the means around their 10% and 90% points. Its count includes its share of the bonds, so a formally empty shell has one too.", "Energies are from the valence-band top, and states are counted down to −17 eV. A shell may have gaps between its marks, so its centre is a mean and needn't be a level. Weight in a distant band can pull a mark far out, and the centre too.", "The shares of the highest filled and the lowest empty state are means over any states that are degenerate with them. Those within 0.3 eV can differ, since a flatter band nearby can outweigh that state.", "The rest of the states lies in shells that aren't named, such as most elements' outer s, or in no orbital, as between the atoms. Most metals' empty p shells aren't projected on, so their neighbours' counts and shares take in part of that weight.", "The empty d shell of Cs isn't projected on, so the other atoms' shares take in part of that weight.", "The d shell of Y is wide enough to take in part of the neighbours' states, so its weight in the filled states can be too high.", "These states are calculated without spin–orbit coupling, which would split Br 4p, Cs 5p and Rb 4p.", "The remaining notes are on the crystal's structure and ground state.", "The gap of a halide in r²SCAN+rVV10 is typically 25 to 35% too narrow, by our tests."], "structure": {"cell": {"a": 7.93, "b": 8.847, "c": 13.163, "beta": 121.82}, "sites": [["Cs", "2a", 0, 0, 0], ["Rb", "4e", 0.2014, 0.0858, 0.7399], ["Y", "2d", 0.5, 0, 0.5], ["Br", "4e", 0.1615, 0.1601, 0.4502], ["Br", "4e", 0.2683, 0.7364, 0.4076], ["Br", "4e", 0.4313, 0.0788, 0.2762]], "relaxed_in": "r²SCAN+rVV10", "starting_structure": "a calculated one from the Alexandria database"}, "values": {"filled_shells": {"Cs 5p": {"electrons_per_atom": 6.0, "centre_eV": -6.5, "lower_mark_eV": -6.6, "upper_mark_eV": -6.4}, "Rb 4p": {"electrons_per_atom": 6.0, "centre_eV": -9.0, "lower_mark_eV": -9.1, "upper_mark_eV": -8.9}, "Y 4d": {"electrons_per_atom": 1.7, "centre_eV": null, "lower_mark_eV": null, "upper_mark_eV": -1.1}, "Br 4p": {"electrons_per_atom": 5.6, "centre_eV": -0.89, "lower_mark_eV": -1.7, "upper_mark_eV": -0.2}}, "shares_within_0.3_eV_of_the_valence_band_top_percent": {"Br 4p": 99, "the rest": 1}, "shares_within_0.3_eV_of_the_conduction_band_bottom_percent": {"Y 4d": 80, "Br 4p": 9, "the rest": 11}, "shares_of_the_highest_filled_state_percent": {"Br 4p": 99, "the rest": 1}, "shares_of_the_lowest_empty_state_percent": {"Y 4d": 77, "Br 4p": 5, "the rest": 18}}, "ground_state": {"method": "r²SCAN+rVV10", "program": "our DFT code", "energy_above_hull_meV_per_atom": 38, "magnetic_order": "none"}, "notes_on_the_results": {"notes": ["Part of Y 4d lies far down, among the s bands, which pull its lower mark down to −12.7 eV, and can pull its centre too, which comes out at −2.47 eV, so neither is given as a value.", "The highest energy at which Cs 5p holds most of the states is −6.43 eV, and the next band begins 4.20 eV above that. The highest energy at which Rb 4p holds most of the states is −8.93 eV, and the next band begins 2.35 eV above that."]}, "run_times": {"this_property": ["Our DFT code, r²SCAN+rVV10 single point with density of states (20 atoms, 36 k-points, 245-point k-mesh for the density of states): 85 s on 16 vCPUs (Intel Xeon)."]}}